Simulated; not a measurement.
{"formula": "InSe", "space_group": "Pnnm", "property": "surface energy and band edges", "of": {"face": "(1 1 0)", "termination": "Se, with Se at 0.14 Å and In at 0.57 Å beneath it as cut"}, "method": {"name": "r²SCAN+rVV10 on a slab, with HSE06 for the band edges that are marked so", "program": "dft", "known_error": "In our tests on ten faces, ionisation energies were on average 0.4 eV off in HSE06 and 0.8 in r²SCAN, and up to 1.1 and 1.7 too low (MgO), and seven faces' affinities 0.3 and 0.4 eV off on average, and up to 0.9 and 1.2; the surface energy is untested."}, "notes": ["The cut breaks 8.1 In–Se (2.70 Å) bonds per nm², for the two new faces together.", "The slab is bare and stoichiometric. A learned potential (PET-OMat) chose its cut and starting positions, from which r²SCAN+rVV10 relaxed it, with its middle held. A reconstruction may have been missed."], "caution": "Some of these results are doubtful; see the notes after them.", "structure": {"cell": {"a": 4.604, "b": 11.074, "c": 4.125}, "sites": [["In", "4g", 0.114, 0.1176, 0], ["Se", "4g", 0.016, 0.6497, 0]], "relaxed_in": "r²SCAN+rVV10", "starting_structure": "a calculated one from the Alexandria database", "slab": {"atoms": 40, "thickness_A": 21.3, "surface_cell": {"a": 4.13, "b": 11.99, "gamma": 90.0}}}, "values": {"surface_energy_J_per_m2": 0.53, "ionisation_energy_eV": 5.61, "electron_affinity_eV": 4.73, "ionisation_energy_hse06_eV": 5.72, "electron_affinity_hse06_eV": 4.55, "gap_at_face_eV": 0.88, "tensile_surface_stress_averaged_over_directions_N_per_m": 0.1, "outer_atoms_move_out_from_slab_middle_A": {"Se": -0.59}}, "measured": ["Measured on InSe (layered, R3m): electron affinity 4.45 eV (few layers)."], "ground_state": {"method": "r²SCAN+rVV10", "program": "dft", "energy_above_hull_meV_per_atom": 16, "magnetic_order": "none"}, "notes_on_the_results": {"notes": ["Relaxing moves In atoms by up to 1.2 Å, so the values are of a face that has rearranged, and may no longer end as it was cut.", "Another cut of this face, which the learned potential puts about as low or lower, wasn't calculated to the end or failed a check.", "The remaining notes are on the crystal's structure and ground state.", "The crystal lies 16 meV per atom above another structure of this formula, one from the Materials Project in space group R3m.", "At its size, the gap in r²SCAN+rVV10 is typically 20 to 40% too narrow, by our tests, and can be under half the real one."]}, "run_times": {"this_property": ["The learned potential PET-OMat, first guess at the structure, which DFT may not use (8 atoms): 8 s on 4 vCPUs (AMD EPYC).", "The learned potential PET-OMat, screening and relaxations of candidate slabs, 3 runs (at most 128 atoms): from 33 s (1 face) to 4.8 min (13 faces) on 16 vCPUs (AMD EPYC), summing to 6.7 min.", "r²SCAN+rVV10 relaxation in a fixed cell, 8 runs (cell with vacuum): from 15 s (16 atoms, 16 k-points, 6 steps) to 63 s (40 atoms, 8 k-points, 7 steps) on 16 vCPUs, summing to 4.8 min.", "r²SCAN+rVV10 single point, 11 runs: from 8 s (8 atoms, 75 k-points) to 72 s (24 atoms, 25 k-points, cell with vacuum) on 4 vCPUs (Intel Xeon), summing to 6.2 min.", "r²SCAN+rVV10 single point, 5 runs (cell with vacuum): from 11 s (24 atoms, 10 k-points) to 27 s (40 atoms, 21 k-points) on 16 vCPUs (AMD EPYC), summing to 95 s.", "r²SCAN+rVV10 single point with band energies, 4 runs (cell with vacuum): from 29 s (24 atoms, 25 k-points, bands at 33 k-points) to 2.4 min (40 atoms, 21 k-points, bands at 21 k-points) on 16 vCPUs, summing to 6.2 min.", "r²SCAN+rVV10 single point with band energies, 2 runs (8 atoms, bands at 1 k-point): 9 s (36 k-points) and 11 s (72 k-points) on 4 vCPUs (Intel Xeon).", "HSE06 single point with band energies (8 atoms, 72 k-points, bands at 7 k-points): 22 s on 16 vCPUs (Intel Xeon).", "HSE06 single point, 3 runs (cell with vacuum): from 13 s (16 atoms, 9 k-points) to 85 s (24 atoms, 8 k-points) on 16 vCPUs, summing to 3.0 min.", "Together these used 6.5 vCPU-hours.", "These runs were for 4 cuts of its faces together."]}}